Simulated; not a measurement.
{"formula": "PtSn(NH3)4Cl6", "space_group": "Cmce", "property": "Bader charges", "method": {"name": "r²SCAN+rVV10, with Bader's analysis of the density", "program": "our DFT code", "known_error": "In our tests on over 100 crystals, our DFT code's and VASP's mean charges of an element differed by 0.01 e in the median, and by about 0.3 e at most, in perchlorates, where our DFT code's match a calculation with all the electrons."}, "notes": ["A Bader charge is not an oxidation state: in a salt it's usually smaller, and in an alloy it also counts how the atoms share the space.", "Our own script averages the atoms' charges, and gives any maximum of the density on a bond between two like atoms of a non-metal or metalloid to those atoms.", "The values leave out spin–orbit coupling.", "The remaining notes are on the crystal's structure and ground state.", "In a crystal of molecules, the gap in r²SCAN+rVV10 was typically 35 to 45% narrower than by G₀W₀ in our tests.", "With spin–orbit coupling a gap in r²SCAN+rVV10 is usually too narrow, so it needn't be nearer the real one than the gap without."], "values": {"mean_charges_e": {"Pt": 0.74, "Sn": 2.14, "N": -1.08, "H": 0.44, "Cl": -0.64}, "mean_basin_volumes_Å3": {"Pt": 23.5, "Sn": 12.3, "N": 13.9, "H": 3.5, "Cl": 31.3}}, "structure": {"cell": {"a": 11.68, "b": 10.938, "c": 10.329}, "sites": [["Pt", "4a", 0, 0, 0], ["Sn", "4b", 0.5, 0, 0], ["N", "16g", 0.1251, 0.1026, 0.0867], ["H", "16g", 0.1024, 0.1916, 0.1018], ["H", "16g", 0.1449, 0.0658, 0.1748], ["H", "16g", 0.1983, 0.1046, 0.0327], ["Cl", "8f", 0, 0.1857, 0.3705], ["Cl", "16g", 0.149, 0.0893, 0.6387]], "relaxed_in": "r²SCAN+rVV10", "starting_structure": "a measured one from the Crystallography Open Database"}, "ground_state": {"method": "r²SCAN+rVV10", "program": "our DFT code", "energy_above_hull_meV_per_atom": 33, "magnetic_order": "none"}, "notes_on_the_results": {"notes": ["The basins leave out 3% of the cell, where the density is under 0.001 electrons per bohr³."]}, "run_times": {"this_property": ["Our DFT code, r²SCAN+rVV10 single point with Bader charges (48 atoms, 72 k-points): 29 s on 16 vCPUs (AMD EPYC)."]}}